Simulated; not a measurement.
{"step": "SiHOC(CH3)(CHC(CH3)(O))* → SiOC(CH3)(CHC(CH3)(O))* + H*", "face": "Mo(321)", "about": "Part of a network of reactions for the thermal atomic layer deposition of Mo on itself. The slab was cut from the crystal at rev-vdW-DF2's lattice (a = 3.149 Å), and is 8.2 Å thick, with its lowest 45% of atoms held. It has narrow (110) terraces, between close-packed steps. In rev-vdW-DF2's tests of this slab with Cl, CO and an adatom, a finer k-mesh than the energies' moved an energy of adsorption by up to 0.02 eV (0.9%), a wider cell (where the site was the same) by 0.010 eV (0.5%), and more held layers by 0.007 eV (0.4%), where the percentages are of those energies' mean size.", "method": "Plane-wave PAW DFT in our DFT code. rev-vdW-DF2 made the structures and vibrations, from starts that learned potentials proposed, and r²SCAN+rVV10, optB88-vdW and RPBE are single points on those structures. optB88-vdW is close kin to rev-vdW-DF2, so their agreement shows little, and RPBE has no dispersion, so it binds large fragments too weakly. A star marks what is adsorbed. Each fragment is alone in its cell on a clean face, where a film that grows is crowded and rough. Energies are electronic, with no zero-point energy unless they say so. The slab is Mo66, with its lowest 30 atoms held, in a cell of 1.11 nm² by 25 Å, with a dipole correction. Its k-mesh is 2×2 shifted for structures and 3×3 for energies, which are extrapolated from a Gaussian smearing of 0.2 eV. Each energy had a search for lower electronic states. rev-vdW-DF2's also tested for a magnet, and the other methods have spin only where it found one. Wavenumbers are with the slab held still, so by the reduced mass the stretch of a bond to one of its atoms is too low, by up to about half where that atom is much the lighter. Reactants and products are each at their lowest found, and apart, from runs that aren't among those timed here. Atoms count as bonded within 1.22 times the sum of their covalent radii plus 0.1 Å, and hollows of different stacking aren't told apart.", "search": "The learned potential PET-MAD began 18 scans and 40 guesses with the bonds half made, and refined the lowest, which it also tried at 24 other places. Another learned potential climbed from 32 copies of the lowest tops. DFT tried 3 of the lowest paths, and a lower one may exist. Moves between sites and conformers are taken to be faster than the step. One calculator jumped between all these structures, which is the likely cause of any warning on its trajectory's energy.", "known_errors": ["Against 15 barriers of small molecules on Ru, Rh, Ir and NiAl, derived from measurements (three are those of functionals that match molecular beams, one of them RPBE), the mean absolute error was 0.41 eV (46% of the mean size) in rev-vdW-DF2, 0.50 (55%) in r²SCAN+rVV10, 0.35 (39%) in optB88-vdW and 0.16 (18%) in RPBE. On average rev-vdW-DF2 put the 7 from the gas 0.56 eV (77%) too low, the 5 splittings on the surface 0.29 eV (31%) too low and the 3 recombinations 0.28 eV (22%) too high. In rev-vdW-DF2, 29 differences between them of over 0.2 eV (0.87 on average) were 58% off, and 86% had the right sign. So rev-vdW-DF2 missed our pass mark (0.2 eV and 25%, with differences under 50% off and 85% right in sign). RPBE met it. Trends between faces are barely tested. No measured case had a halogen, a precursor or a large ligand, or was on Mo or a silicide.", "A random 162 steps were searched again on PET-MAD alone, about three times as hard and from another seed. In rev-vdW-DF2 its top was over 0.1 eV lower (about 14% of a typical barrier) in 24, and that much higher in 11. Only 10 of the lower ones were converged saddles that lead to the products, and those were at most 0.5 eV lower.", "As a test of the program alone, VASP made r²SCAN+rVV10 single points on the same structures for 1099 steps of smaller fragments without spin. Its barriers differed from our DFT code's by a mean 0.004 eV (0.6% of their mean size), and by at most 0.03."], "outcome": "The top is a saddle that was converged on DFT's forces, with a negative curvature along its mode. DFT relaxations from its two sides gave the structures before and after it. Those could stop at 0.05 eV/Å, so either may be a shelf and no true minimum.", "top_above_the_reactants_eV": {"rev-vdW-DF2": 0.04, "r²SCAN+rVV10": 0.04, "optB88-vdW": 0.05, "RPBE": 0.03, "range": "0.02 eV, of values near zero (0.01 eV without RPBE)"}, "reaction_energy_eV": {"rev-vdW-DF2": -0.64, "r²SCAN+rVV10": -0.59, "optB88-vdW": -0.69, "RPBE": -0.58, "range": "0.11 eV, 18% of their mean size (0.10 eV without RPBE)", "signs": "agree"}, "rates": {"about": "By transition-state theory, at kT/h over the highest in free energy of the top and the two sides, with no tunnelling, diffusion or count of equivalent paths. Where two fragments meet, a constant is per site, and is to be multiplied by both coverages. The adsorbate's atoms vibrate harmonically on a rigid slab, with imaginary modes and those under 50 cm⁻¹ raised to that, which understates the entropy of what is loosely bound.", "°C": [200, 300, 400], "forward": {"rev-vdW-DF2_zero_point_change_to_the_top_eV": -0.06, "rev-vdW-DF2_prefactor_over_the_top_at_300_°C_per_s": "9.0e+12", "log10_rate_constant_per_s": {"rev-vdW-DF2": [13.0, 13.1, 13.1], "r²SCAN+rVV10": [13.0, 13.1, 13.1], "optB88-vdW": [12.9, 13.0, 13.0], "RPBE": [13.0, 13.1, 13.1], "range": [0.1, 0.1, 0.1], "range_without_RPBE": [0.1, 0.1, 0.1]}}, "backward": {"rev-vdW-DF2_zero_point_change_to_the_top_eV": -0.07, "rev-vdW-DF2_prefactor_over_the_top_at_300_°C_per_s": "7.8e+12", "log10_rate_constant_per_s": {"rev-vdW-DF2": [6.3, 7.5, 8.4], "r²SCAN+rVV10": [6.7, 7.9, 8.7], "optB88-vdW": [5.6, 6.9, 7.9], "RPBE": [6.9, 8.0, 8.8], "range": [1.3, 1.1, 0.9], "range_without_RPBE": [1.1, 1.0, 0.8]}}}, "in_rev-vdW-DF2": {"apart": {"SiHOC(CH3)(CHC(CH3)(O))*": "C to 1 Mo (×3); O to 2 Mo; C to 2 Mo; H to 1 Mo (×2); Si to 6 Mo", "SiOC(CH3)(CHC(CH3)(O))*": "C to 1 Mo (×2); O to 2 Mo; C to 2 Mo; O to 1 Mo; Si to 5 Mo", "H*": "H to 2 Mo"}, "along_the_path": {"before": {"eV_against_the_top_on_the_structures_mesh": -0.05, "parting_Si15–H16_Å": 1.69, "bonded": "C to 1 Mo (×3); O to 2 Mo; C to 2 Mo; H to 1 Mo (×2); Si to 6 Mo"}, "top": {"eV_against_the_top_on_the_structures_mesh": 0.0, "parting_Si15–H16_Å": 2.0, "bonded": "C to 1 Mo (×3); O to 2 Mo; C to 2 Mo; H to 1 Mo (×2); Si to 6 Mo"}, "after": {"eV_against_the_top_on_the_structures_mesh": -0.46, "parting_Si15–H16_Å": 3.4, "bonded": "C to 1 Mo (×3); O to 2 Mo; C to 2 Mo; H to 1 Mo; Si to 6 Mo; H to 3 Mo"}}, "at_the_top": {"bonds_to_the_slab_Å": {"C5–Mo(s)": [2.41], "O6–Mo(s)": [2.12, 2.24], "C7–Mo(s)": [2.4], "C9–Mo(s)": [2.4, 2.45], "C10–Mo(s)": [2.5], "H11–Mo(s)": [2.04], "Si15–Mo(s)": [2.42, 2.49, 2.72, 2.73, 3.1, 3.16], "H16–Mo(s)": [1.83]}, "own_bonds_Å": {"C1–C5": 1.5, "C5–O6": 1.36, "C5–C7": 1.39, "C7–C9": 1.46, "C9–C10": 1.51, "C10–H11": 1.16, "C9–O14": 1.44, "O14–Si15": 1.7}, "bader_charge_e": -1.37, "bader_charges_e": {"C1": 0.02, "C5": 0.48, "O6": -1.12, "C7": -0.1, "C9": 0.19, "C10": -0.06, "O14": -1.28, "Si15": 0.7}, "work_function_eV": {"clean": 4.45, "with_it": 3.79}, "d_band_centre_of_the_bonded_atoms_when_clean_eV": -0.19, "largest_move_of_a_slab_atom_Å": 0.24, "wavenumbers_cm-1": "530i 68 106 123 132 156 185 205 221 248 263 292 301 324 333 348 410 437 464 529 617 742 805 824 884 926 986 1001 1023 1046 1181 1194 1295 1312 1353 1367 1409 1413 1496 1508 1534 2278 2912 2954 2965 3028 3033 3075", "structure_Å": "C1 0.00 0.00 2.97; H2 0.32 -0.78 2.26; H3 0.65 -0.07 3.86; H4 -1.04 -0.20 3.27; C5 0.14 1.36 2.37; O6 1.28 1.69 1.71; C7 -0.80 2.38 2.55; H8 -1.77 2.07 2.96; C9 -0.70 3.77 2.13; C10 -1.82 4.66 2.60; H11 -2.24 5.43 1.84; H12 -2.68 4.11 3.00; H13 -1.43 5.36 3.36; O14 0.56 4.46 2.24; Si15 1.07 4.75 0.65; H16 2.52 6.06 1.07; Mo(s) -0.23 2.39 0.22; Mo(s) 1.92 0.51 0.07; Mo(s) -2.02 4.32 0.14; Mo(s) -0.15 5.08 -1.50; Mo(s) 1.91 3.20 -1.43; Mo(s) 0.83 7.53 -0.72; Mo(s) 2.89 5.64 -0.67"}}, "run_times": ["a search for a fragment's poses with the learned potential PET-MAD (82 atoms): 703 s on 16 vCPUs (AMD EPYC).", "a search for a step's saddles with the learned potential PET-MAD (82 atoms): 627 s on 16 vCPUs (AMD EPYC).", "rev-vdW-DF2 search for a saddle and its ends in our DFT code, with the learned potential PET-MAD choosing the steps, 2 runs (82 atoms): 526 to 606 s each on 16 vCPUs (AMD EPYC, Intel Xeon).", "rev-vdW-DF2 relaxation of a slab in our DFT code (66 atoms): 29 s on 16 vCPUs (AMD EPYC).", "rev-vdW-DF2 single point on a slab in our DFT code, with a search for lower electronic states, 3 runs (66 to 82 atoms): 16 to 457 s each on 16 vCPUs (AMD EPYC).", "r²SCAN+rVV10 single point on a slab in our DFT code, with a search for lower electronic states, 2 runs (66 to 82 atoms): 117 to 183 s each on 16 vCPUs (AMD EPYC).", "optB88-vdW single point on a slab in our DFT code, with a search for lower electronic states, 2 runs (66 to 82 atoms): 36 to 72 s each on 16 vCPUs (AMD EPYC).", "RPBE single point on a slab in our DFT code, with a search for lower electronic states, 2 runs (66 to 82 atoms): 34 to 52 s each on 16 vCPUs (AMD EPYC).", "searches for saddles and their ends with a learned potential, and not DFT (82 atoms): 31 s on one shared H100.", "rev-vdW-DF2 force constants of an adsorbate by finite differences in our DFT code, 3 runs (82 atoms): 487 to 907 s each on 16 vCPUs (AMD EPYC, Intel Xeon)."]}